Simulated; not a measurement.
{"material": "amorphous Al₆₇Hf₂₇La₆ oxide", "family": "amorphous high-κ oxides", "design": {"base": "Al", "second": "Hf", "second_percent": 27, "third": "La", "third_percent": 6, "fourth": null, "fourth_percent": 0, "nitrogen": 0}, "nominal_atomic_percent": {"Al": 25.43, "Hf": 10.25, "La": 2.28, "O": 62.05}, "method": "One cell of this glass, which learned potentials quenched from the melt and DFT then relaxed. One cell's values scatter about the glass's. Springs kept the hot anions from pairing. So fast a quench leaves more disorder than a real glass has, and the composition may really crystallise or unmix. VASP then calculated the cells in r²SCAN+rVV10 at one k-point, without spin. A cell counts as relaxed if no force is over 0.15 eV/Å. A learned potential proposes how the ions follow a strain or a field, and directions in which it slides are pinned. That can leave one cell's modulus a fifth too high. The moduli are Voigt's averages, an upper bound. Neighbours are counted within 1.32 times the cation's usual distance to its three nearest anions, and their means are over the cations. The mean bond length averages each kind of bond's median. The formation energy is from the elements' crystals and molecules, whose runs had their own cutoff and k-meshes, with no correction. The electrons' responses are plain r²SCAN's. The spectrum is of independent electrons on a finer mesh, with the empty bands raised by HSE06's shift. Tauc's line is fitted where α is 30,000 to 200,000 per cm, and no gap is given where it ends well below the cells' lowest transitions. The index is at 633 nm, from ε∞ in a finite field, with that spectrum's dispersion.", "check_against_measurements": {"summary": "Against measurements on dense films and bulk glasses of oxides and oxynitrides, this method's mean error, and its root-mean-square error in a change, were: density 1% low and 5% (45 cases); Young's modulus 18% low and 21% (29 cases); index 1% high and 3% (34 cases); dielectric constant κ 3% low and 37% (76 cases); Tauc gap 13% low and 23% (31 cases, and 1 with no value). Over amorphous materials of all sorts, they were 1% high and 2% for 50 bond lengths, and 1% high and 13% for 53 coordination numbers. No formation energy or thermal conductivity was compared.", "properties": {"density": {"bar": "met", "least_change_taken_as_resolved": "12%"}, "Young's modulus": {"bar": "missed, with an error in a change of 21% (23% among films), against a bar of 11% and 64% for predicting no change", "least_change_taken_as_resolved": "26%"}, "refractive index": {"bar": "missed, with an error in a change of 4.1% among films, against a bar of 3.5% and 19% for predicting no change", "least_change_taken_as_resolved": "7%"}, "dielectric constant κ": {"bar": "missed, with an error in a change of 37% (45% among films), against a bar of 15% and 90% for predicting no change", "least_change_taken_as_resolved": "57%"}, "Tauc gap": {"bar": "missed, with an error in a change of 23%, against a bar of 9% and 39% for predicting no change", "least_change_taken_as_resolved": "26%"}, "mean bond length": {"bar": "missed, with an error in a change of 2.7% among films, against a bar of 2% and 22% for predicting no change", "least_change_taken_as_resolved": "4%"}, "mean coordination number": {"bar": "missed, with an error in a change of 13% (15% among films), against a bar of 10% and 69% for predicting no change", "least_change_taken_as_resolved": "17%"}}}, "atoms_in_the_cell": {"Al": 25, "Hf": 10, "La": 3, "O": 62}, "density_g_per_cm3": 5.304, "youngs_modulus_gpa": 130.331, "mean_coordination": 5.105, "mean_bond_length_angstrom": 1.961, "formation_energy_ev_per_atom": -3.412, "static_dielectric_constant": 9.999, "refractive_index": 1.812, "tauc_gap_ev": 5.933, "bulk_modulus_gpa": 91.577, "shear_modulus_gpa": 51.604, "electronic_dielectric_constant": 3.216, "hse06_gap_between_levels_at_gamma_ev": 5.099, "failures": [], "structure_from_the_learned_potential": {"cubic_cell_side_angstrom": 10.666, "positions_angstrom": {"Al": [[1.555, 9.619, 4.758], [2.482, 6.026, 2.742], [4.255, 2.586, 5.995], [6.242, 6.498, 7.883], [7.722, 8.875, 7.833], [1.493, 9.718, 7.72], [5.546, 10.36, 0.703], [10.343, 7.449, 6.629], [7.292, 2.187, 1.622], [8.484, 4.696, 3.751], [1.128, 9.771, 1.821], [6.248, 4.987, 5.266], [0.975, 8.045, 9.738], [4.961, 0.951, 3.778], [8.82, 6.193, 9.326], [4.038, 8.179, 9.483], [8.406, 9.782, 2.103], [1.339, 0.683, 10.124], [1.013, 3.824, 1.216], [5.872, 4.157, 9.755], [4.107, 1.7, 9.175], [0.284, 5.761, 4.233], [7.528, 2.024, 4.686], [9.978, 1.563, 2.282], [8.652, 4.055, 0.584]], "Hf": [[4.238, 8.751, 3.371], [9.603, 10.387, 5.144], [6.52, 0.907, 7.408], [7.62, 7.603, 4.564], [3.049, 5.127, 10.135], [9.999, 6.896, 1.348], [9.46, 1.108, 8.162], [4.258, 9.117, 6.569], [8.637, 4.116, 7.478], [1.349, 3.107, 8.328]], "La": [[2.857, 5.767, 6.333], [6.25, 6.717, 1.421], [1.293, 2.676, 4.608]], "O": [[8.997, 2.197, 0.982], [4.794, 4.301, 5.835], [3.73, 7.769, 5.213], [1.947, 0.351, 0.989], [4.695, 10.513, 2.305], [8.233, 0.882, 6.129], [8.11, 10.377, 8.614], [2.535, 3.097, 6.647], [10.285, 2.934, 7.174], [6.002, 1.778, 5.614], [5.139, 8.693, 0.123], [1.658, 3.527, 10.295], [9.047, 1.522, 3.834], [2.628, 7.195, 9.98], [9.129, 4.329, 9.391], [5.041, 5.647, 10.345], [6.656, 4.825, 8.272], [4.274, 3.43, 9.508], [0.78, 2.508, 2.307], [6.836, 3.287, 0.222], [7.927, 3.89, 2.33], [6.172, 8.184, 3.338], [0.03, 1.722, 9.519], [0.82, 6.668, 2.804], [0.61, 6.179, 5.872], [6.427, 1.86, 3.195], [7.736, 2.343, 8.142], [2.443, 4.906, 1.412], [6.191, 9.531, 7.171], [7.205, 0.163, 1.303], [8.128, 5.863, 0.337], [8.315, 9.462, 3.89], [0.167, 8.673, 5.231], [2.199, 9.253, 3.186], [9.244, 6.051, 7.494], [3.663, 1.97, 4.419], [8.416, 8.124, 1.573], [2.149, 5.029, 4.166], [10.145, 4.202, 4.205], [10.239, 6.977, 9.958], [6.802, 5.708, 3.774], [4.677, 7.292, 7.985], [3.901, 6.971, 2.469], [9.153, 6.46, 3.863], [5.259, 0.727, 9.984], [7.457, 7.43, 8.798], [8.677, 8.449, 6.385], [7.707, 3.842, 5.327], [10.246, 4.818, 1.195], [10.086, 10.452, 2.013], [2.046, 5.028, 8.386], [0.73, 8.338, 0.895], [2.436, 9.998, 6.209], [3.309, 9.387, 8.397], [0.88, 8.006, 7.824], [4.787, 10.138, 4.851], [6.597, 6.536, 6.136], [4.631, 1.586, 7.503], [0.889, 9.827, 9.407], [0.664, 0.42, 4.386], [2.417, 1.396, 8.914], [0.003, 0.017, 7.038]]}}, "structure_relaxed_by_dft": {"cubic_cell_side_angstrom": 10.659, "positions_angstrom": {"Al": [[1.547, 9.612, 4.751], [2.483, 6.027, 2.735], [4.258, 2.581, 5.997], [6.227, 6.497, 7.884], [7.712, 8.878, 7.833], [1.487, 9.729, 7.719], [5.547, 10.352, 0.707], [10.336, 7.446, 6.619], [7.286, 2.195, 1.621], [8.478, 4.698, 3.75], [1.128, 9.751, 1.818], [6.243, 4.995, 5.273], [0.971, 8.037, 9.723], [4.961, 0.96, 3.78], [8.812, 6.186, 9.304], [4.03, 8.177, 9.487], [8.401, 9.763, 2.108], [1.333, 0.683, 10.121], [1.028, 3.806, 1.208], [5.864, 4.145, 9.734], [4.095, 1.684, 9.165], [0.285, 5.751, 4.229], [7.52, 2.02, 4.692], [9.978, 1.553, 2.291], [8.655, 4.048, 0.567]], "Hf": [[4.237, 8.752, 3.376], [9.588, 10.384, 5.151], [6.521, 0.911, 7.42], [7.618, 7.603, 4.567], [3.044, 5.124, 10.128], [9.994, 6.878, 1.329], [9.451, 1.119, 8.17], [4.249, 9.128, 6.575], [8.637, 4.115, 7.452], [1.352, 3.104, 8.323]], "La": [[2.856, 5.771, 6.334], [6.249, 6.691, 1.438], [1.305, 2.671, 4.61]], "O": [[8.996, 2.196, 0.993], [4.791, 4.301, 5.841], [3.725, 7.773, 5.217], [1.965, 0.329, 0.982], [4.697, 10.512, 2.309], [8.219, 0.891, 6.127], [8.094, 10.382, 8.611], [2.544, 3.083, 6.65], [10.281, 2.93, 7.165], [5.991, 1.777, 5.613], [5.137, 8.686, 0.134], [1.685, 3.503, 10.288], [9.029, 1.506, 3.83], [2.622, 7.191, 9.976], [9.12, 4.327, 9.371], [5.041, 5.644, 10.318], [6.652, 4.825, 8.259], [4.267, 3.418, 9.484], [0.791, 2.494, 2.303], [6.83, 3.281, 0.212], [7.924, 3.911, 2.315], [6.166, 8.178, 3.335], [0.031, 1.732, 9.528], [0.814, 6.655, 2.796], [0.615, 6.172, 5.867], [6.423, 1.872, 3.194], [7.736, 2.356, 8.13], [2.442, 4.906, 1.407], [6.19, 9.53, 7.158], [7.201, 0.157, 1.311], [8.135, 5.858, 0.33], [8.312, 9.449, 3.892], [0.16, 8.664, 5.223], [2.195, 9.239, 3.184], [9.236, 6.055, 7.471], [3.661, 1.981, 4.415], [8.412, 8.1, 1.595], [2.149, 5.027, 4.161], [10.136, 4.191, 4.198], [10.23, 6.973, 9.934], [6.806, 5.71, 3.781], [4.665, 7.297, 7.981], [3.907, 6.968, 2.47], [9.152, 6.454, 3.895], [5.257, 0.727, 9.982], [7.453, 7.425, 8.788], [8.671, 8.459, 6.385], [7.701, 3.847, 5.329], [10.257, 4.801, 1.169], [10.081, 10.436, 2.009], [2.04, 5.024, 8.381], [0.732, 8.322, 0.887], [2.422, 9.993, 6.205], [3.302, 9.394, 8.406], [0.88, 8.012, 7.813], [4.775, 10.144, 4.853], [6.589, 6.546, 6.138], [4.619, 1.561, 7.492], [0.864, 9.824, 9.405], [0.655, 0.42, 4.376], [2.407, 1.377, 8.895], [10.655, 0.022, 7.035]]}}, "run_times": ["melt and quench on the learned potential PET-MAD-S 1.6 (with VASP's single points, to correct its pressure), 6 runs (100 to 103 atoms): 7,038 to 11,691 s each on 4 vCPUs (AMD EPYC).", "r²SCAN+rVV10 relaxation in VASP, 6 runs (100 to 103 atoms): 457 to 1,314 s each on 16 vCPUs (AMD EPYC, Intel Xeon).", "r²SCAN response to a field in VASP, 4 runs (100 to 103 atoms): 744 to 1,976 s each on 16 vCPUs (AMD EPYC, Intel Xeon).", "r²SCAN+rVV10 force constants in VASP, 4 runs (100 to 103 atoms): 544 to 917 s each on 16 vCPUs (AMD EPYC, Intel Xeon).", "r²SCAN+rVV10 elastic constants in VASP, 6 runs (100 to 103 atoms): 650 to 1,705 s each on 16 vCPUs (AMD EPYC, Intel Xeon).", "HSE06 levels in VASP, 4 runs (100 to 103 atoms): 253 to 308 s each on 16 vCPUs (AMD EPYC).", "r²SCAN optical spectrum in VASP, 4 runs (100 to 103 atoms): 536 to 695 s each on 16 vCPUs (AMD EPYC, Intel Xeon)."]}